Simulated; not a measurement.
{"formula": "CaAcTcN4", "space_group": "P2_1/m", "property": "spin–orbit splittings at the band edges", "method": {"name": "r²SCAN with spin–orbit coupling", "program": "dft", "known_error": "In our tests on 11 semiconductors with no atom heavier than tellurium, r²SCAN's split-off energies were typically 5% under the measured ones (in Carrier and Wei, arXiv:cond-mat/0403409), while its gaps are usually too narrow, and its spin splittings have had only one test against measurement (Sakano et al., arXiv:1205.3005)."}, "notes": ["The bands, and so the gap, were made self-consistent with spin–orbit coupling, with no atom moved.", "The crystal has an inversion, which with time reversal keeps every level twofold, so no band's spins are split.", "Coordinates of k are in the reciprocal axes of the conventional cell.", "The remaining notes are on the crystal's structure and ground state.", "The gap in r²SCAN is typically 20 to 30% too narrow, by our tests."], "values": {"r²SCAN_gap_without_the_coupling_eV": 1.88, "r²SCAN_gap_with_the_coupling_eV": 1.88, "valence_top_at": "near k = (0.5, 0, −0.18)", "conduction_bottom_at": "Γ", "valence_spin_splitting_meV": 0, "valence_spin_splitting_coefficient_α_eV_Å": 0, "conduction_spin_splitting_meV": 0, "conduction_spin_splitting_coefficient_α_eV_Å": 0}, "structure": {"cell": {"a": 5.852, "b": 5.878, "c": 7.142, "beta": 109.3}, "sites": [["Ca", "2e", 0.1906, 0.25, 0.0259], ["Ac", "2e", 0.2818, 0.25, 0.5635], ["Tc", "2e", 0.7471, 0.25, 0.1853], ["N", "2e", 0.5476, 0.25, 0.3334], ["N", "2e", 0.5757, 0.25, 0.9305], ["N", "4f", 0.0485, 0.5099, 0.7488]], "relaxed_in": "r²SCAN", "starting_structure": "a calculated one from the Alexandria database"}, "ground_state": {"method": "r²SCAN", "program": "dft", "energy_above_hull_meV_per_atom": 0, "magnetic_order": "none"}, "notes_on_the_results": {"notes": ["Without the coupling, neither edge is a threefold level that lies clear of the other bands, so no split-off energy is given."]}, "run_times": {"this_property": ["r²SCAN+SOC single point with band energies (14 atoms, 40 k-points, with a search for the band edges over many further k-points): 7.1 min on 16 vCPUs (Intel Xeon)."]}}